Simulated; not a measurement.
{"formula": "MnIr3", "space_group": "P6_3/mmc", "property": "Bader charges", "method": {"name": "r²SCAN, with Bader's analysis of the density", "program": "our DFT code", "known_error": "In our tests on over 100 crystals, our DFT code's and VASP's mean charges of an element differed by 0.01 e in the median, and by about 0.3 e at most, in perchlorates, where our DFT code's match a calculation with all the electrons."}, "notes": ["A Bader charge is not an oxidation state: in a salt it's usually smaller, and in an alloy it also counts how the atoms share the space.", "Our own script averages the atoms' charges, and gives any maximum of the density on a bond between two like atoms of a non-metal or metalloid to those atoms.", "Electrons between the atoms, as in an electride, count as an atom's unless the density has a maximum there.", "The values leave out spin–orbit coupling.", "The remaining notes are on the crystal's structure and ground state.", "r²SCAN can give a metal moments that are too large, or that the real one lacks, and can choose the wrong order."], "caution": "The crystal's structure or ground state is in some doubt; see the notes after the results.", "values": {"mean_charges_e": {"Mn": 0.99, "Ir": -0.33}, "mean_basin_volumes_Å3": {"Mn": 8.9, "Ir": 15.5}}, "structure": {"cell": {"a": 5.441, "c": 4.333}, "sites": [["Mn", "2c", "1/3", "2/3", 0.25], ["Ir", "6h", 0.8317, 0.6634, 0.25]], "relaxed_in": "r²SCAN", "starting_structure": "a calculated one from the Materials Project"}, "ground_state": {"method": "r²SCAN", "program": "our DFT code", "energy_above_hull_meV_per_atom": 54, "magnetic_order": "antiferromagnetic"}, "notes_on_the_results": {"notes": ["The remaining notes are on the crystal's structure and ground state.", "Another structure of this formula, one built by analogy with a form of FeIr₃, in space group I4/mmm, lies 38 meV per atom below the crystal.", "In its magnetic order, a distortion shifts atoms by up to 0.03 Å, which is averaged out in the structure that is given."]}, "run_times": {"this_property": ["Our DFT code, r²SCAN single point with Bader charges (32 atoms, 432 k-points, spin-polarised): 6.5 min on 16 vCPUs (AMD EPYC)."]}}